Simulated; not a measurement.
{"formula": "Ba2ZnRhO6", "space_group": "Fm-3m", "property": "Bader charges", "method": {"name": "r²SCAN, with Bader's analysis of the density", "program": "our DFT code", "known_error": "In our tests on over 100 crystals, our DFT code's and VASP's mean charges of an element differed by 0.01 e in the median, and by about 0.3 e at most, in perchlorates, where our DFT code's match a calculation with all the electrons."}, "notes": ["A Bader charge is not an oxidation state: in a salt it's usually smaller, and in an alloy it also counts how the atoms share the space.", "Our own script averages the atoms' charges, and gives any maximum of the density on a bond between two like atoms of a non-metal or metalloid to those atoms.", "The remaining notes are on the crystal's structure and ground state.", "r²SCAN can choose the wrong magnetic order, or give one to a crystal that really has none."], "caution": "The crystal's structure or ground state is in some doubt; see the notes after the results.", "values": {"mean_charges_e": {"Ba": 1.61, "Zn": 1.43, "Rh": 1.94, "O": -1.1}, "mean_basin_volumes_Å3": {"Ba": 20.9, "Zn": 8.4, "Rh": 9.5, "O": 12.0}}, "structure": {"cell": {"a": 8.07}, "sites": [["Ba", "8c", 0.25, 0.25, 0.25], ["Zn", "4a", 0, 0, 0], ["Rh", "4b", 0.5, 0.5, 0.5], ["O", "24e", 0.2595, 0, 0]], "relaxed_in": "r²SCAN", "starting_structure": "a calculated one from the Alexandria database"}, "ground_state": {"method": "r²SCAN", "program": "our DFT code", "energy_above_hull_meV_per_atom": 0, "magnetic_order": "antiferromagnetic"}, "notes_on_the_results": {"notes": ["The remaining notes are on the crystal's structure and ground state.", "Without a U, the gap in r²SCAN of a compound with moments on an open d shell can be several times too narrow.", "The ground state leaves out spin–orbit coupling, which is strong on Rh, and can change or remove the moments, and with them the order and any gap."]}, "run_times": {"this_property": ["Our DFT code, r²SCAN single point with Bader charges (20 atoms, 150 k-points, spin-polarised): 26 s on 16 vCPUs (AMD EPYC)."]}}